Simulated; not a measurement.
{"formula": "Mg5HfIr6", "space_group": "Cmmm", "property": "Bader charges", "method": {"name": "r²SCAN, with Bader's analysis of the density", "program": "our DFT code", "known_error": "In our tests on over 100 crystals, our DFT code's and VASP's mean charges of an element differed by 0.01 e in the median, and by about 0.3 e at most, in perchlorates, where our DFT code's match a calculation with all the electrons."}, "notes": ["A Bader charge is not an oxidation state: in a salt it's usually smaller, and in an alloy it also counts how the atoms share the space.", "Our own script averages the atoms' charges, and gives any maximum of the density on a bond between two like atoms of a non-metal or metalloid to those atoms.", "Electrons between the atoms, as in an electride, count as an atom's unless the density has a maximum there.", "The values leave out spin–orbit coupling."], "structure": {"cell": {"a": 4.415, "b": 13.204, "c": 6.239}, "sites": [["Mg", "2a", 0, 0, 0], ["Mg", "4i", 0, 0.3339, 0], ["Mg", "4j", 0, 0.3311, 0.5], ["Hf", "2d", 0, 0, 0.5], ["Ir", "4l", 0, 0.5, 0.2473], ["Ir", "8n", 0, 0.1673, 0.2478]], "relaxed_in": "r²SCAN", "starting_structure": "a calculated one from the Alexandria database"}, "values": {"mean_charges_e": {"Mg": 1.62, "Hf": 1.8, "Ir": -1.65}, "mean_basin_volumes_Å3": {"Mg": 4.8, "Hf": 11.5, "Ir": 24.4}}, "ground_state": {"method": "r²SCAN", "program": "our DFT code", "energy_above_hull_meV_per_atom": 34, "magnetic_order": "none"}, "run_times": {"this_property": ["Our DFT code, r²SCAN single point with Bader charges (12 atoms, 480 k-points): 44 s on 4 vCPUs (AMD EPYC)."]}}